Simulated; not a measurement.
{"series": "A film of polar (Pca2₁) Hf₀.₅Zr₀.₅O₂ (001), 8 cation planes thick, at the polar bulk's lattice, between W(110) electrodes", "what_changes": "the foreign atoms at the top face", "about": "These values are gathered from the members' own records, and the series may have further members that aren't given here. A pair of members is compared in the methods that have both. The methods disagree on it if two put it in opposite orders, each by more than any stated margin, and it's otherwise too close to tell if one is within that margin. Signs are counted likewise. A percentage is null where the mean size is within the margin. Agreement between methods doesn't show that they're right.", "quantities": [{"quantity": "the electron barrier at the top electrode, with the polarisation pointing towards it, with HSE06's band edges, in eV", "methods_and_checks": ["Each is a shorted, periodic stack at 0 K, relaxed in r²SCAN+rVV10 in VASP from one domain, with interfaces that the learned potential PET-MAD proposed. The other methods are single points on that structure. The electrodes are strained onto the film, by amounts and in cells that can differ between members. An alloy is one ordered arrangement. A stack with an electrode of pure Fe, Co or Ni has collinear spin, and any other has no spin, even if it's magnetic. A barrier is the distance from the Fermi level to the film's band edge, extrapolated to its outermost cations along the straight line of the electrostatic potential at its middle's atoms, whose slope is the field. In a polar (001) fluorite that line is fitted with a tail from each face, which falls to 31% a plane, so its field is the one that the middle would have without the faces' distortions. The values with HSE06's edges are r²SCAN+rVV10's, moved by HSE06's shift of the edge in the film's bulk, so for one bulk their changes are r²SCAN+rVV10's own. These ideal interfaces miss our marks against measured ones, which are rough, oxidised and full of defects. Our 52 barriers with HSE06's edges are a mean of 0.6 eV (28%) off, counting three that we couldn't calculate as wholly wrong, and their changes between electrodes 0.47 eV (94%), with 71% of signs right. In GaN the Fermi level always came out too near the valence band, by up to 1.2 eV. In our own tests, HSE06 in the whole stack differed from its edges alone by a mean of 0.15 eV, and by up to 0.7 (25%). An electrode twice as thick moved two stacks' barriers by up to 0.07 eV (3%), and Quantum ESPRESSO matched VASP's PBEsol barriers to a mean of 0.01 eV (under 1%). Faces of nearly the same energy can have very different barriers, and the search can miss a lower one. Between HfO₂, Hf₀.₅Zr₀.₅O₂ and ZrO₂ on one electrode, beyond the usual shift between those films, 30% of the barriers differed by over 0.25 eV (14% of their mean), and the worst by 2.5 eV, which can reverse the change on switching. So such a difference may come from the face that was found, and not from the film or electrode."], "members": [{"member": "1/2 F added for each outermost cation", "note": "The film is reconstructed at the face that the polarisation points towards, which can move a barrier by several tenths of an eV.", "HSE06's edges on r²SCAN+rVV10's line-up": 2.6}, {"member": "1/2 H added for each outermost cation", "note": "It has doubts on the k-mesh.", "HSE06's edges on r²SCAN+rVV10's line-up": 2.28}, {"member": "1/2 N added for each outermost cation", "note": "It has doubts on the k-mesh.", "HSE06's edges on r²SCAN+rVV10's line-up": 2.38}, {"member": "1/2 O added and 1/2 H added for each outermost cation", "HSE06's edges on r²SCAN+rVV10's line-up": 2.1}, {"member": "1/2 O removed and 1/2 F added for each outermost cation", "HSE06's edges on r²SCAN+rVV10's line-up": 2.34}, {"member": "1/2 O removed and 1/2 N added for each outermost cation", "note": "The film is reconstructed at the face that the polarisation points towards, which can move a barrier by several tenths of an eV. It has doubts on the k-mesh.", "HSE06's edges on r²SCAN+rVV10's line-up": 1.69}, {"member": "no change", "HSE06's edges on r²SCAN+rVV10's line-up": 2.46}]}, {"quantity": "the electron barrier at the top electrode, with the polarisation pointing towards it, in eV", "methods_and_checks": ["Each is a shorted, periodic stack at 0 K, relaxed in r²SCAN+rVV10 in VASP from one domain, with interfaces that the learned potential PET-MAD proposed. The other methods are single points on that structure. The electrodes are strained onto the film, by amounts and in cells that can differ between members. An alloy is one ordered arrangement. A stack with an electrode of pure Fe, Co or Ni has collinear spin, and any other has no spin, even if it's magnetic. A barrier is the distance from the Fermi level to the film's band edge, extrapolated to its outermost cations along the straight line of the electrostatic potential at its middle's atoms, whose slope is the field. In a polar (001) fluorite that line is fitted with a tail from each face, which falls to 31% a plane, so its field is the one that the middle would have without the faces' distortions. These ideal interfaces miss our marks against measured ones, which are rough, oxidised and full of defects. Our 52 barriers with HSE06's edges are a mean of 0.6 eV (28%) off, counting three that we couldn't calculate as wholly wrong, and their changes between electrodes 0.47 eV (94%), with 71% of signs right. In GaN the Fermi level always came out too near the valence band, by up to 1.2 eV. In our own tests, HSE06 in the whole stack differed from its edges alone by a mean of 0.15 eV, and by up to 0.7 (25%). An electrode twice as thick moved two stacks' barriers by up to 0.07 eV (3%), and Quantum ESPRESSO matched VASP's PBEsol barriers to a mean of 0.01 eV (under 1%). Faces of nearly the same energy can have very different barriers, and the search can miss a lower one. Between HfO₂, Hf₀.₅Zr₀.₅O₂ and ZrO₂ on one electrode, beyond the usual shift between those films, 30% of the barriers differed by over 0.25 eV (14% of their mean), and the worst by 2.5 eV, which can reverse the change on switching. So such a difference may come from the face that was found, and not from the film or electrode."], "members": [{"member": "1/2 F added for each outermost cation", "note": "The film is reconstructed at the face that the polarisation points towards, which can move a barrier by several tenths of an eV.", "r²SCAN+rVV10": 2.17, "PBEsol": 1.88, "LDA": 1.81, "RPBE": 1.95, "TASK": 2.56}, {"member": "1/2 H added for each outermost cation", "note": "It has doubts on the k-mesh.", "r²SCAN+rVV10": 1.86, "PBEsol": 1.61, "LDA": 1.54, "RPBE": 1.67, "TASK": 2.22}, {"member": "1/2 N added for each outermost cation", "note": "It has doubts on the k-mesh.", "r²SCAN+rVV10": 1.96, "PBEsol": 1.69, "LDA": 1.63, "RPBE": 1.76, "TASK": 2.31}, {"member": "1/2 O added and 1/2 H added for each outermost cation", "r²SCAN+rVV10": 1.68, "PBEsol": 1.45, "LDA": 1.4, "RPBE": 1.5, "TASK": 2.01}, {"member": "1/2 O removed and 1/2 F added for each outermost cation", "r²SCAN+rVV10": 1.92, "PBEsol": 1.62, "LDA": 1.55, "RPBE": 1.7, "TASK": 2.28}, {"member": "1/2 O removed and 1/2 N added for each outermost cation", "note": "The film is reconstructed at the face that the polarisation points towards, which can move a barrier by several tenths of an eV. It has doubts on the k-mesh.", "r²SCAN+rVV10": 1.27, "PBEsol": 1.06, "LDA": 1.0, "RPBE": 1.12, "TASK": 1.57}, {"member": "no change", "r²SCAN+rVV10": 2.04, "PBEsol": 1.74, "LDA": 1.69, "RPBE": 1.82, "TASK": 2.4}], "agreement": {"margin": 0.05, "all methods": {"on_each_member's_sign": {"agree": 7, "disagree": 0}, "on_each_pair's_order": {"agree": 18, "disagree": 0, "too_close_to_tell": 3}}, "PBEsol against r²SCAN+rVV10": {"on_each_member's_sign": {"agree": 7, "disagree": 0}, "on_each_pair's_order": {"agree": 18, "disagree": 0, "too_close_to_tell": 3}, "mean_difference": -0.264, "mean_absolute_difference_as_percent_of_the_mean_size": 14.3, "mean_absolute_difference_in_changes_between_members_as_percent_of_their_mean_size": 12.8}, "LDA against r²SCAN+rVV10": {"on_each_member's_sign": {"agree": 7, "disagree": 0}, "on_each_pair's_order": {"agree": 19, "disagree": 0, "too_close_to_tell": 2}, "mean_difference": -0.326, "mean_absolute_difference_as_percent_of_the_mean_size": 17.7, "mean_absolute_difference_in_changes_between_members_as_percent_of_their_mean_size": 13.9}, "RPBE against r²SCAN+rVV10": {"on_each_member's_sign": {"agree": 7, "disagree": 0}, "on_each_pair's_order": {"agree": 19, "disagree": 0, "too_close_to_tell": 2}, "mean_difference": -0.197, "mean_absolute_difference_as_percent_of_the_mean_size": 10.7, "mean_absolute_difference_in_changes_between_members_as_percent_of_their_mean_size": 9.1}, "TASK against r²SCAN+rVV10": {"on_each_member's_sign": {"agree": 7, "disagree": 0}, "on_each_pair's_order": {"agree": 20, "disagree": 0, "too_close_to_tell": 1}, "mean_difference": 0.35, "mean_absolute_difference_as_percent_of_the_mean_size": 19.0, "mean_absolute_difference_in_changes_between_members_as_percent_of_their_mean_size": 9.7}}}, {"quantity": "the electron barrier at the top electrode, with the polarisation pointing away from it, with HSE06's band edges, in eV", "methods_and_checks": ["Each is a shorted, periodic stack at 0 K, relaxed in r²SCAN+rVV10 in VASP from one domain, with interfaces that the learned potential PET-MAD proposed. The other methods are single points on that structure. The electrodes are strained onto the film, by amounts and in cells that can differ between members. An alloy is one ordered arrangement. A stack with an electrode of pure Fe, Co or Ni has collinear spin, and any other has no spin, even if it's magnetic. A barrier is the distance from the Fermi level to the film's band edge, extrapolated to its outermost cations along the straight line of the electrostatic potential at its middle's atoms, whose slope is the field. In a polar (001) fluorite that line is fitted with a tail from each face, which falls to 31% a plane, so its field is the one that the middle would have without the faces' distortions. The values with HSE06's edges are r²SCAN+rVV10's, moved by HSE06's shift of the edge in the film's bulk, so for one bulk their changes are r²SCAN+rVV10's own. These ideal interfaces miss our marks against measured ones, which are rough, oxidised and full of defects. Our 52 barriers with HSE06's edges are a mean of 0.6 eV (28%) off, counting three that we couldn't calculate as wholly wrong, and their changes between electrodes 0.47 eV (94%), with 71% of signs right. In GaN the Fermi level always came out too near the valence band, by up to 1.2 eV. In our own tests, HSE06 in the whole stack differed from its edges alone by a mean of 0.15 eV, and by up to 0.7 (25%). An electrode twice as thick moved two stacks' barriers by up to 0.07 eV (3%), and Quantum ESPRESSO matched VASP's PBEsol barriers to a mean of 0.01 eV (under 1%). Faces of nearly the same energy can have very different barriers, and the search can miss a lower one. Between HfO₂, Hf₀.₅Zr₀.₅O₂ and ZrO₂ on one electrode, beyond the usual shift between those films, 30% of the barriers differed by over 0.25 eV (14% of their mean), and the worst by 2.5 eV, which can reverse the change on switching. So such a difference may come from the face that was found, and not from the film or electrode."], "members": [{"member": "1/2 F added for each outermost cation", "note": "The film is reconstructed at the face that the polarisation points towards, which can move a barrier by several tenths of an eV.", "HSE06's edges on r²SCAN+rVV10's line-up": 1.82}, {"member": "1/2 H added for each outermost cation", "note": "It has doubts on the k-mesh.", "HSE06's edges on r²SCAN+rVV10's line-up": 2.19}, {"member": "1/2 N added for each outermost cation", "note": "It has doubts on the k-mesh.", "HSE06's edges on r²SCAN+rVV10's line-up": 2.17}, {"member": "1/2 O added and 1/2 H added for each outermost cation", "HSE06's edges on r²SCAN+rVV10's line-up": 2.03}, {"member": "1/2 O removed and 1/2 F added for each outermost cation", "HSE06's edges on r²SCAN+rVV10's line-up": 1.75}, {"member": "1/2 O removed and 1/2 N added for each outermost cation", "note": "The film is reconstructed at the face that the polarisation points towards, which can move a barrier by several tenths of an eV. It has doubts on the k-mesh.", "HSE06's edges on r²SCAN+rVV10's line-up": 2.02}, {"member": "no change", "HSE06's edges on r²SCAN+rVV10's line-up": 1.98}]}, {"quantity": "the electron barrier at the top electrode, with the polarisation pointing away from it, in eV", "methods_and_checks": ["Each is a shorted, periodic stack at 0 K, relaxed in r²SCAN+rVV10 in VASP from one domain, with interfaces that the learned potential PET-MAD proposed. The other methods are single points on that structure. The electrodes are strained onto the film, by amounts and in cells that can differ between members. An alloy is one ordered arrangement. A stack with an electrode of pure Fe, Co or Ni has collinear spin, and any other has no spin, even if it's magnetic. A barrier is the distance from the Fermi level to the film's band edge, extrapolated to its outermost cations along the straight line of the electrostatic potential at its middle's atoms, whose slope is the field. In a polar (001) fluorite that line is fitted with a tail from each face, which falls to 31% a plane, so its field is the one that the middle would have without the faces' distortions. These ideal interfaces miss our marks against measured ones, which are rough, oxidised and full of defects. Our 52 barriers with HSE06's edges are a mean of 0.6 eV (28%) off, counting three that we couldn't calculate as wholly wrong, and their changes between electrodes 0.47 eV (94%), with 71% of signs right. In GaN the Fermi level always came out too near the valence band, by up to 1.2 eV. In our own tests, HSE06 in the whole stack differed from its edges alone by a mean of 0.15 eV, and by up to 0.7 (25%). An electrode twice as thick moved two stacks' barriers by up to 0.07 eV (3%), and Quantum ESPRESSO matched VASP's PBEsol barriers to a mean of 0.01 eV (under 1%). Faces of nearly the same energy can have very different barriers, and the search can miss a lower one. Between HfO₂, Hf₀.₅Zr₀.₅O₂ and ZrO₂ on one electrode, beyond the usual shift between those films, 30% of the barriers differed by over 0.25 eV (14% of their mean), and the worst by 2.5 eV, which can reverse the change on switching. So such a difference may come from the face that was found, and not from the film or electrode."], "members": [{"member": "1/2 F added for each outermost cation", "note": "The film is reconstructed at the face that the polarisation points towards, which can move a barrier by several tenths of an eV.", "r²SCAN+rVV10": 1.4, "PBEsol": 1.14, "LDA": 1.09, "RPBE": 1.2, "TASK": 1.73}, {"member": "1/2 H added for each outermost cation", "note": "It has doubts on the k-mesh.", "r²SCAN+rVV10": 1.77, "PBEsol": 1.5, "LDA": 1.45, "RPBE": 1.57, "TASK": 2.12}, {"member": "1/2 N added for each outermost cation", "note": "It has doubts on the k-mesh.", "r²SCAN+rVV10": 1.74, "PBEsol": 1.47, "LDA": 1.42, "RPBE": 1.53, "TASK": 2.1}, {"member": "1/2 O added and 1/2 H added for each outermost cation", "r²SCAN+rVV10": 1.61, "PBEsol": 1.33, "LDA": 1.29, "RPBE": 1.39, "TASK": 1.98}, {"member": "1/2 O removed and 1/2 F added for each outermost cation", "r²SCAN+rVV10": 1.33, "PBEsol": 1.08, "LDA": 1.02, "RPBE": 1.14, "TASK": 1.63}, {"member": "1/2 O removed and 1/2 N added for each outermost cation", "note": "The film is reconstructed at the face that the polarisation points towards, which can move a barrier by several tenths of an eV. It has doubts on the k-mesh.", "r²SCAN+rVV10": 1.6, "PBEsol": 1.35, "LDA": 1.28, "RPBE": 1.41, "TASK": 1.92}, {"member": "no change", "r²SCAN+rVV10": 1.56, "PBEsol": 1.3, "LDA": 1.25, "RPBE": 1.37, "TASK": 1.88}], "agreement": {"margin": 0.05, "all methods": {"on_each_member's_sign": {"agree": 7, "disagree": 0}, "on_each_pair's_order": {"agree": 17, "disagree": 0, "too_close_to_tell": 4}}, "PBEsol against r²SCAN+rVV10": {"on_each_member's_sign": {"agree": 7, "disagree": 0}, "on_each_pair's_order": {"agree": 17, "disagree": 0, "too_close_to_tell": 4}, "mean_difference": -0.263, "mean_absolute_difference_as_percent_of_the_mean_size": 16.7, "mean_absolute_difference_in_changes_between_members_as_percent_of_their_mean_size": 6.8}, "LDA against r²SCAN+rVV10": {"on_each_member's_sign": {"agree": 7, "disagree": 0}, "on_each_pair's_order": {"agree": 17, "disagree": 0, "too_close_to_tell": 4}, "mean_difference": -0.316, "mean_absolute_difference_as_percent_of_the_mean_size": 20.1, "mean_absolute_difference_in_changes_between_members_as_percent_of_their_mean_size": 2.9}, "RPBE against r²SCAN+rVV10": {"on_each_member's_sign": {"agree": 7, "disagree": 0}, "on_each_pair's_order": {"agree": 17, "disagree": 0, "too_close_to_tell": 4}, "mean_difference": -0.2, "mean_absolute_difference_as_percent_of_the_mean_size": 12.7, "mean_absolute_difference_in_changes_between_members_as_percent_of_their_mean_size": 6.8}, "TASK against r²SCAN+rVV10": {"on_each_member's_sign": {"agree": 7, "disagree": 0}, "on_each_pair's_order": {"agree": 17, "disagree": 0, "too_close_to_tell": 4}, "mean_difference": 0.336, "mean_absolute_difference_as_percent_of_the_mean_size": 21.3, "mean_absolute_difference_in_changes_between_members_as_percent_of_their_mean_size": 15.6}}}, {"quantity": "the upward polarisation in the film's middle, as a share of the bulk's at the same strain, after relaxing from the upward state", "methods_and_checks": ["Each is a shorted, periodic stack at 0 K, relaxed in r²SCAN+rVV10 in VASP from one domain, with interfaces that the learned potential PET-MAD proposed. The other methods are single points on that structure. The electrodes are strained onto the film, by amounts and in cells that can differ between members. An alloy is one ordered arrangement. A stack with an electrode of pure Fe, Co or Ni has collinear spin, and any other has no spin, even if it's magnetic. The barriers' changes on switching also miss our mark. Eight are a mean of 0.7 eV (130%) from measured ones, which is worse than guessing no change. SrRuO₃'s screening length on BaTiO₃ is 2.1 and 3.4 times two measured ones. An electrode twice as thick moved two stacks' changes by 0.05 eV (14 and 10%). Faces of nearly the same energy can have very different barriers, and the search can miss a lower one. Between HfO₂, Hf₀.₅Zr₀.₅O₂ and ZrO₂ on one electrode, beyond the usual shift between those films, 30% of the barriers differed by over 0.25 eV (14% of their mean), and the worst by 2.5 eV, which can reverse the change on switching. So such a difference may come from the face that was found, and not from the film or electrode."], "members": [{"member": "1/2 F added for each outermost cation", "note": "The film is reconstructed at the face that the polarisation points towards, which can move a barrier by several tenths of an eV.", "r²SCAN+rVV10": 1.1}, {"member": "1/2 H added for each outermost cation", "note": "It has doubts on the k-mesh.", "r²SCAN+rVV10": 1.05}, {"member": "1/2 N added for each outermost cation", "note": "It has doubts on the k-mesh.", "r²SCAN+rVV10": 1.06}, {"member": "1/2 O added and 1/2 H added for each outermost cation", "r²SCAN+rVV10": 1.02}, {"member": "1/2 O removed and 1/2 F added for each outermost cation", "r²SCAN+rVV10": 1.05}, {"member": "1/2 O removed and 1/2 N added for each outermost cation", "note": "The film is reconstructed at the face that the polarisation points towards, which can move a barrier by several tenths of an eV. It has doubts on the k-mesh.", "r²SCAN+rVV10": 0.95}, {"member": "no change", "r²SCAN+rVV10": 1.07}]}, {"quantity": "the downward polarisation in the film's middle, as a share of the bulk's at the same strain, after relaxing from the downward state", "methods_and_checks": ["Each is a shorted, periodic stack at 0 K, relaxed in r²SCAN+rVV10 in VASP from one domain, with interfaces that the learned potential PET-MAD proposed. The other methods are single points on that structure. The electrodes are strained onto the film, by amounts and in cells that can differ between members. An alloy is one ordered arrangement. A stack with an electrode of pure Fe, Co or Ni has collinear spin, and any other has no spin, even if it's magnetic. The barriers' changes on switching also miss our mark. Eight are a mean of 0.7 eV (130%) from measured ones, which is worse than guessing no change. SrRuO₃'s screening length on BaTiO₃ is 2.1 and 3.4 times two measured ones. An electrode twice as thick moved two stacks' changes by 0.05 eV (14 and 10%). Faces of nearly the same energy can have very different barriers, and the search can miss a lower one. Between HfO₂, Hf₀.₅Zr₀.₅O₂ and ZrO₂ on one electrode, beyond the usual shift between those films, 30% of the barriers differed by over 0.25 eV (14% of their mean), and the worst by 2.5 eV, which can reverse the change on switching. So such a difference may come from the face that was found, and not from the film or electrode."], "members": [{"member": "1/2 F added for each outermost cation", "note": "The film is reconstructed at the face that the polarisation points towards, which can move a barrier by several tenths of an eV.", "r²SCAN+rVV10": 1.1}, {"member": "1/2 H added for each outermost cation", "note": "It has doubts on the k-mesh.", "r²SCAN+rVV10": 1.04}, {"member": "1/2 N added for each outermost cation", "note": "It has doubts on the k-mesh.", "r²SCAN+rVV10": 1.04}, {"member": "1/2 O added and 1/2 H added for each outermost cation", "r²SCAN+rVV10": 1.07}, {"member": "1/2 O removed and 1/2 F added for each outermost cation", "r²SCAN+rVV10": 1.12}, {"member": "1/2 O removed and 1/2 N added for each outermost cation", "note": "The film is reconstructed at the face that the polarisation points towards, which can move a barrier by several tenths of an eV. It has doubts on the k-mesh.", "r²SCAN+rVV10": 1.07}]}, {"quantity": "the top electrode's electron barrier with the polarisation pointing away from it, less that with it pointing towards it, in eV", "methods_and_checks": ["Each is a shorted, periodic stack at 0 K, relaxed in r²SCAN+rVV10 in VASP from one domain, with interfaces that the learned potential PET-MAD proposed. The other methods are single points on that structure. The electrodes are strained onto the film, by amounts and in cells that can differ between members. An alloy is one ordered arrangement. A stack with an electrode of pure Fe, Co or Ni has collinear spin, and any other has no spin, even if it's magnetic. A barrier is the distance from the Fermi level to the film's band edge, extrapolated to its outermost cations along the straight line of the electrostatic potential at its middle's atoms, whose slope is the field. In a polar (001) fluorite that line is fitted with a tail from each face, which falls to 31% a plane, so its field is the one that the middle would have without the faces' distortions. A cubic electrode on a perovskite starts from one registry in both polarities, and otherwise each polarity has its own lowest interfaces. A change in their bonding can outweigh the imperfect screening, and reverse the sign. The barriers' changes on switching also miss our mark. Eight are a mean of 0.7 eV (130%) from measured ones, which is worse than guessing no change. SrRuO₃'s screening length on BaTiO₃ is 2.1 and 3.4 times two measured ones. An electrode twice as thick moved two stacks' changes by 0.05 eV (14 and 10%). Faces of nearly the same energy can have very different barriers, and the search can miss a lower one. Between HfO₂, Hf₀.₅Zr₀.₅O₂ and ZrO₂ on one electrode, beyond the usual shift between those films, 30% of the barriers differed by over 0.25 eV (14% of their mean), and the worst by 2.5 eV, which can reverse the change on switching. So such a difference may come from the face that was found, and not from the film or electrode."], "members": [{"member": "1/2 F added for each outermost cation", "note": "The film is reconstructed at the face that the polarisation points towards, which can move a barrier by several tenths of an eV.", "r²SCAN+rVV10": -0.78, "PBEsol": -0.74, "LDA": -0.72, "RPBE": -0.75, "TASK": -0.83}, {"member": "1/2 H added for each outermost cation", "note": "It has doubts on the k-mesh.", "r²SCAN+rVV10": -0.09, "PBEsol": -0.11, "LDA": -0.1, "RPBE": -0.1, "TASK": -0.1}, {"member": "1/2 N added for each outermost cation", "note": "It has doubts on the k-mesh.", "r²SCAN+rVV10": -0.22, "PBEsol": -0.22, "LDA": -0.21, "RPBE": -0.23, "TASK": -0.21}, {"member": "1/2 O added and 1/2 H added for each outermost cation", "r²SCAN+rVV10": -0.06, "PBEsol": -0.11, "LDA": -0.11, "RPBE": -0.11, "TASK": -0.03}, {"member": "1/2 O removed and 1/2 F added for each outermost cation", "r²SCAN+rVV10": -0.59, "PBEsol": -0.54, "LDA": -0.53, "RPBE": -0.56, "TASK": -0.65}, {"member": "1/2 O removed and 1/2 N added for each outermost cation", "note": "The film is reconstructed at the face that the polarisation points towards, which can move a barrier by several tenths of an eV. It has doubts on the k-mesh.", "r²SCAN+rVV10": 0.32, "PBEsol": 0.3, "LDA": 0.28, "RPBE": 0.29, "TASK": 0.35}, {"member": "no change", "r²SCAN+rVV10": -0.48, "PBEsol": -0.44, "LDA": -0.43, "RPBE": -0.45, "TASK": -0.51}], "agreement": {"margin": 0.05, "all methods": {"on_each_member's_sign": {"agree": 6, "disagree": 0, "too_close_to_tell": 1}, "on_each_pair's_order": {"agree": 20, "disagree": 0, "too_close_to_tell": 1}}, "PBEsol against r²SCAN+rVV10": {"on_each_member's_sign": {"agree": 7, "disagree": 0}, "on_each_pair's_order": {"agree": 20, "disagree": 0, "too_close_to_tell": 1}, "mean_difference": 0.00571, "mean_absolute_difference_as_percent_of_the_mean_size": 8.7, "mean_absolute_difference_in_changes_between_members_as_percent_of_their_mean_size": 10.1}, "LDA against r²SCAN+rVV10": {"on_each_member's_sign": {"agree": 7, "disagree": 0}, "on_each_pair's_order": {"agree": 20, "disagree": 0, "too_close_to_tell": 1}, "mean_difference": 0.0114, "mean_absolute_difference_as_percent_of_the_mean_size": 11.0, "mean_absolute_difference_in_changes_between_members_as_percent_of_their_mean_size": 12.4}, "RPBE against r²SCAN+rVV10": {"on_each_member's_sign": {"agree": 7, "disagree": 0}, "on_each_pair's_order": {"agree": 20, "disagree": 0, "too_close_to_tell": 1}, "mean_difference": -0.00143, "mean_absolute_difference_as_percent_of_the_mean_size": 7.5, "mean_absolute_difference_in_changes_between_members_as_percent_of_their_mean_size": 8.4}, "TASK against r²SCAN+rVV10": {"on_each_member's_sign": {"agree": 6, "disagree": 0, "too_close_to_tell": 1}, "on_each_pair's_order": {"agree": 20, "disagree": 0, "too_close_to_tell": 1}, "mean_difference": -0.0114, "mean_absolute_difference_as_percent_of_the_mean_size": 8.7, "mean_absolute_difference_in_changes_between_members_as_percent_of_their_mean_size": 9.9}}}, {"quantity": "the top electrode's effective screening length, in Å", "methods_and_checks": ["Each is a shorted, periodic stack at 0 K, relaxed in r²SCAN+rVV10 in VASP from one domain, with interfaces that the learned potential PET-MAD proposed. The other methods are single points on that structure. The electrodes are strained onto the film, by amounts and in cells that can differ between members. An alloy is one ordered arrangement. A stack with an electrode of pure Fe, Co or Ni has collinear spin, and any other has no spin, even if it's magnetic. A barrier is the distance from the Fermi level to the film's band edge, extrapolated to its outermost cations along the straight line of the electrostatic potential at its middle's atoms, whose slope is the field. In a polar (001) fluorite that line is fitted with a tail from each face, which falls to 31% a plane, so its field is the one that the middle would have without the faces' distortions. The effective screening length is ε₀ times the barrier's change on switching, over the displacement field's. A cubic electrode on a perovskite starts from one registry in both polarities, and otherwise each polarity has its own lowest interfaces. A change in their bonding can outweigh the imperfect screening, and reverse the sign. The barriers' changes on switching also miss our mark. Eight are a mean of 0.7 eV (130%) from measured ones, which is worse than guessing no change. SrRuO₃'s screening length on BaTiO₃ is 2.1 and 3.4 times two measured ones. An electrode twice as thick moved two stacks' changes by 0.05 eV (14 and 10%). Faces of nearly the same energy can have very different barriers, and the search can miss a lower one. Between HfO₂, Hf₀.₅Zr₀.₅O₂ and ZrO₂ on one electrode, beyond the usual shift between those films, 30% of the barriers differed by over 0.25 eV (14% of their mean), and the worst by 2.5 eV, which can reverse the change on switching. So such a difference may come from the face that was found, and not from the film or electrode."], "members": [{"member": "1/2 F added for each outermost cation", "note": "The film is reconstructed at the face that the polarisation points towards, which can move a barrier by several tenths of an eV.", "r²SCAN+rVV10": -0.056}, {"member": "1/2 H added for each outermost cation", "note": "It has doubts on the k-mesh.", "r²SCAN+rVV10": -0.007}, {"member": "1/2 N added for each outermost cation", "note": "It has doubts on the k-mesh.", "r²SCAN+rVV10": -0.016}, {"member": "1/2 O added and 1/2 H added for each outermost cation", "r²SCAN+rVV10": -0.005}, {"member": "1/2 O removed and 1/2 F added for each outermost cation", "r²SCAN+rVV10": -0.043}, {"member": "1/2 O removed and 1/2 N added for each outermost cation", "note": "The film is reconstructed at the face that the polarisation points towards, which can move a barrier by several tenths of an eV. It has doubts on the k-mesh.", "r²SCAN+rVV10": 0.026}, {"member": "no change", "r²SCAN+rVV10": -0.035}]}, {"quantity": "the built-in voltage, as the top's electron barrier less the bottom's at no displacement field, in V", "methods_and_checks": ["Each is a shorted, periodic stack at 0 K, relaxed in r²SCAN+rVV10 in VASP from one domain, with interfaces that the learned potential PET-MAD proposed. The other methods are single points on that structure. The electrodes are strained onto the film, by amounts and in cells that can differ between members. An alloy is one ordered arrangement. A stack with an electrode of pure Fe, Co or Ni has collinear spin, and any other has no spin, even if it's magnetic. A barrier is the distance from the Fermi level to the film's band edge, extrapolated to its outermost cations along the straight line of the electrostatic potential at its middle's atoms, whose slope is the field. In a polar (001) fluorite that line is fitted with a tail from each face, which falls to 31% a plane, so its field is the one that the middle would have without the faces' distortions. The four built-in voltages that we checked against measurements were a mean of 1.3 V (about 190%) off, and two had the wrong sign. Faces of nearly the same energy can have very different barriers, and the search can miss a lower one. Between HfO₂, Hf₀.₅Zr₀.₅O₂ and ZrO₂ on one electrode, beyond the usual shift between those films, 30% of the barriers differed by over 0.25 eV (14% of their mean), and the worst by 2.5 eV, which can reverse the change on switching. So such a difference may come from the face that was found, and not from the film or electrode."], "members": [{"member": "1/2 F added for each outermost cation", "note": "The film is reconstructed at the face that the polarisation points towards, which can move a barrier by several tenths of an eV.", "r²SCAN+rVV10": -0.04, "PBEsol": -0.04, "LDA": -0.04, "RPBE": -0.04, "TASK": -0.03}, {"member": "1/2 H added for each outermost cation", "note": "It has doubts on the k-mesh.", "r²SCAN+rVV10": 0.02, "PBEsol": 0.02, "LDA": 0.02, "RPBE": 0.02, "TASK": 0.03}, {"member": "1/2 N added for each outermost cation", "note": "It has doubts on the k-mesh.", "r²SCAN+rVV10": 0.04, "PBEsol": 0.04, "LDA": 0.05, "RPBE": 0.04, "TASK": 0.06}, {"member": "1/2 O added and 1/2 H added for each outermost cation", "r²SCAN+rVV10": -0.11, "PBEsol": -0.1, "LDA": -0.09, "RPBE": -0.11, "TASK": -0.1}, {"member": "1/2 O removed and 1/2 F added for each outermost cation", "r²SCAN+rVV10": -0.15, "PBEsol": -0.15, "LDA": -0.15, "RPBE": -0.15, "TASK": -0.15}, {"member": "1/2 O removed and 1/2 N added for each outermost cation", "note": "The film is reconstructed at the face that the polarisation points towards, which can move a barrier by several tenths of an eV. It has doubts on the k-mesh.", "r²SCAN+rVV10": -0.33, "PBEsol": -0.29, "LDA": -0.29, "RPBE": -0.3, "TASK": -0.35}], "agreement": {"margin": 0.05, "all methods": {"on_each_member's_sign": {"agree": 3, "disagree": 0, "too_close_to_tell": 3}, "on_each_pair's_order": {"agree": 12, "disagree": 0, "too_close_to_tell": 3}}, "PBEsol against r²SCAN+rVV10": {"on_each_member's_sign": {"agree": 3, "disagree": 0, "too_close_to_tell": 3}, "on_each_pair's_order": {"agree": 13, "disagree": 0, "too_close_to_tell": 2}, "mean_difference": 0.00833, "mean_absolute_difference_as_percent_of_the_mean_size": 7.2, "mean_absolute_difference_in_changes_between_members_as_percent_of_their_mean_size": 9.5}, "LDA against r²SCAN+rVV10": {"on_each_member's_sign": {"agree": 3, "disagree": 0, "too_close_to_tell": 3}, "on_each_pair's_order": {"agree": 12, "disagree": 0, "too_close_to_tell": 3}, "mean_difference": 0.0117, "mean_absolute_difference_as_percent_of_the_mean_size": 10.1, "mean_absolute_difference_in_changes_between_members_as_percent_of_their_mean_size": 11.1}, "RPBE against r²SCAN+rVV10": {"on_each_member's_sign": {"agree": 3, "disagree": 0, "too_close_to_tell": 3}, "on_each_pair's_order": {"agree": 13, "disagree": 0, "too_close_to_tell": 2}, "mean_difference": 0.005, "mean_absolute_difference_as_percent_of_the_mean_size": 4.3, "mean_absolute_difference_in_changes_between_members_as_percent_of_their_mean_size": 6.2}, "TASK against r²SCAN+rVV10": {"on_each_member's_sign": {"agree": 3, "disagree": 0, "too_close_to_tell": 3}, "on_each_pair's_order": {"agree": 13, "disagree": 0, "too_close_to_tell": 2}, "mean_difference": 0.005, "mean_absolute_difference_as_percent_of_the_mean_size": 10.1, "mean_absolute_difference_in_changes_between_members_as_percent_of_their_mean_size": 9.5}}}, {"quantity": "the energy polarised upwards less downwards, in J/m²", "methods_and_checks": ["Each is a shorted, periodic stack at 0 K, relaxed in r²SCAN+rVV10 in VASP from one domain, with interfaces that the learned potential PET-MAD proposed. The other methods are single points on that structure. The electrodes are strained onto the film, by amounts and in cells that can differ between members. An alloy is one ordered arrangement. A stack with an electrode of pure Fe, Co or Ni has collinear spin, and any other has no spin, even if it's magnetic. These energies have no measured values to be checked against. Faces of nearly the same energy can have very different barriers, and the search can miss a lower one. Between HfO₂, Hf₀.₅Zr₀.₅O₂ and ZrO₂ on one electrode, beyond the usual shift between those films, 30% of the barriers differed by over 0.25 eV (14% of their mean), and the worst by 2.5 eV, which can reverse the change on switching. So such a difference may come from the face that was found, and not from the film or electrode."], "members": [{"member": "1/2 F added for each outermost cation", "note": "The film is reconstructed at the face that the polarisation points towards, which can move a barrier by several tenths of an eV.", "r²SCAN+rVV10": -0.19, "PBEsol": -0.17, "LDA": -0.18, "RPBE": -0.06}, {"member": "1/2 H added for each outermost cation", "note": "It has doubts on the k-mesh.", "r²SCAN+rVV10": -0.13, "PBEsol": -0.12, "LDA": -0.13, "RPBE": -0.11}, {"member": "1/2 N added for each outermost cation", "note": "It has doubts on the k-mesh.", "r²SCAN+rVV10": -0.01, "PBEsol": -0.01, "LDA": -0.03, "RPBE": 0.04}, {"member": "1/2 O added and 1/2 H added for each outermost cation", "r²SCAN+rVV10": 0.06, "PBEsol": 0.03, "LDA": -0.01, "RPBE": 0.11}, {"member": "1/2 O removed and 1/2 F added for each outermost cation", "r²SCAN+rVV10": -0.13, "PBEsol": -0.14, "LDA": -0.15, "RPBE": -0.05}, {"member": "1/2 O removed and 1/2 N added for each outermost cation", "note": "The film is reconstructed at the face that the polarisation points towards, which can move a barrier by several tenths of an eV. It has doubts on the k-mesh.", "r²SCAN+rVV10": 0.08, "PBEsol": 0.05, "LDA": 0.04, "RPBE": 0.09}], "agreement": {"margin": 0.03, "all methods": {"on_each_member's_sign": {"agree": 4, "disagree": 0, "too_close_to_tell": 2}, "on_each_pair's_order": {"agree": 10, "disagree": 1, "too_close_to_tell": 4}}, "PBEsol against r²SCAN+rVV10": {"on_each_member's_sign": {"agree": 4, "disagree": 0, "too_close_to_tell": 2}, "on_each_pair's_order": {"agree": 12, "disagree": 0, "too_close_to_tell": 3}, "mean_difference": -0.00667, "mean_absolute_difference_as_percent_of_the_mean_size": 16.7, "mean_absolute_difference_in_changes_between_members_as_percent_of_their_mean_size": 18.6}, "LDA against r²SCAN+rVV10": {"on_each_member's_sign": {"agree": 4, "disagree": 0, "too_close_to_tell": 2}, "on_each_pair's_order": {"agree": 11, "disagree": 0, "too_close_to_tell": 4}, "mean_difference": -0.0233, "mean_absolute_difference_as_percent_of_the_mean_size": 26.7, "mean_absolute_difference_in_changes_between_members_as_percent_of_their_mean_size": 25.5}, "RPBE against r²SCAN+rVV10": {"on_each_member's_sign": {"agree": 5, "disagree": 0, "too_close_to_tell": 1}, "on_each_pair's_order": {"agree": 11, "disagree": 1, "too_close_to_tell": 3}, "mean_difference": 0.0567, "mean_absolute_difference_as_percent_of_the_mean_size": 56.7, "mean_absolute_difference_in_changes_between_members_as_percent_of_their_mean_size": 38.2}}}, {"quantity": "the energy of the change, with the film polarised upwards, in eV for each atom or OH added, removed or replaced, against the gases' molecules", "methods_and_checks": ["Each is a shorted, periodic stack at 0 K, relaxed in r²SCAN+rVV10 in VASP from one domain, with interfaces that the learned potential PET-MAD proposed. The other methods are single points on that structure. The electrodes are strained onto the film, by amounts and in cells that can differ between members. An alloy is one ordered arrangement. A stack with an electrode of pure Fe, Co or Ni has collinear spin, and any other has no spin, even if it's magnetic. These energies have no measured values to be checked against. Faces of nearly the same energy can have very different barriers, and the search can miss a lower one. Between HfO₂, Hf₀.₅Zr₀.₅O₂ and ZrO₂ on one electrode, beyond the usual shift between those films, 30% of the barriers differed by over 0.25 eV (14% of their mean), and the worst by 2.5 eV, which can reverse the change on switching. So such a difference may come from the face that was found, and not from the film or electrode."], "members": [{"member": "1/2 F added for each outermost cation", "note": "The film is reconstructed at the face that the polarisation points towards, which can move a barrier by several tenths of an eV.", "r²SCAN+rVV10": -4.39, "PBEsol": -3.88, "LDA": -4.28, "RPBE": -3.41}, {"member": "1/2 H added for each outermost cation", "note": "It has doubts on the k-mesh.", "r²SCAN+rVV10": -0.67, "PBEsol": -0.68, "LDA": -0.82, "RPBE": -0.39}, {"member": "1/2 N added for each outermost cation", "note": "It has doubts on the k-mesh.", "r²SCAN+rVV10": -2.25, "PBEsol": -2.13, "LDA": -2.5, "RPBE": -1.43}, {"member": "1/2 O added and 1/2 H added for each outermost cation", "r²SCAN+rVV10": -4.55, "PBEsol": -4.31, "LDA": -4.95, "RPBE": -3.46}, {"member": "1/2 O removed and 1/2 F added for each outermost cation", "r²SCAN+rVV10": 0.21, "PBEsol": 0.41, "LDA": 0.47, "RPBE": 0.28}, {"member": "1/2 O removed and 1/2 N added for each outermost cation", "note": "The film is reconstructed at the face that the polarisation points towards, which can move a barrier by several tenths of an eV. It has doubts on the k-mesh.", "r²SCAN+rVV10": 2.11, "PBEsol": 1.9, "LDA": 2.01, "RPBE": 2.01}], "agreement": {"margin": 0.05, "all methods": {"on_each_member's_sign": {"agree": 6, "disagree": 0}, "on_each_pair's_order": {"agree": 14, "disagree": 0, "too_close_to_tell": 1}}, "PBEsol against r²SCAN+rVV10": {"on_each_member's_sign": {"agree": 6, "disagree": 0}, "on_each_pair's_order": {"agree": 15, "disagree": 0}, "mean_difference": 0.142, "mean_absolute_difference_as_percent_of_the_mean_size": 9.1, "mean_absolute_difference_in_changes_between_members_as_percent_of_their_mean_size": 9.1}, "LDA against r²SCAN+rVV10": {"on_each_member's_sign": {"agree": 6, "disagree": 0}, "on_each_pair's_order": {"agree": 15, "disagree": 0}, "mean_difference": -0.0883, "mean_absolute_difference_as_percent_of_the_mean_size": 9.0, "mean_absolute_difference_in_changes_between_members_as_percent_of_their_mean_size": 9.1}, "RPBE against r²SCAN+rVV10": {"on_each_member's_sign": {"agree": 6, "disagree": 0}, "on_each_pair's_order": {"agree": 14, "disagree": 0, "too_close_to_tell": 1}, "mean_difference": 0.523, "mean_absolute_difference_as_percent_of_the_mean_size": 23.6, "mean_absolute_difference_in_changes_between_members_as_percent_of_their_mean_size": 18.9}}}, {"quantity": "the energy of the change, with the film polarised downwards, in eV for each atom or OH added, removed or replaced, against the gases' molecules", "methods_and_checks": ["Each is a shorted, periodic stack at 0 K, relaxed in r²SCAN+rVV10 in VASP from one domain, with interfaces that the learned potential PET-MAD proposed. The other methods are single points on that structure. The electrodes are strained onto the film, by amounts and in cells that can differ between members. An alloy is one ordered arrangement. A stack with an electrode of pure Fe, Co or Ni has collinear spin, and any other has no spin, even if it's magnetic. These energies have no measured values to be checked against. Faces of nearly the same energy can have very different barriers, and the search can miss a lower one. Between HfO₂, Hf₀.₅Zr₀.₅O₂ and ZrO₂ on one electrode, beyond the usual shift between those films, 30% of the barriers differed by over 0.25 eV (14% of their mean), and the worst by 2.5 eV, which can reverse the change on switching. So such a difference may come from the face that was found, and not from the film or electrode."], "members": [{"member": "1/2 F added for each outermost cation", "note": "The film is reconstructed at the face that the polarisation points towards, which can move a barrier by several tenths of an eV.", "r²SCAN+rVV10": -4.08, "PBEsol": -3.6, "LDA": -3.97, "RPBE": -3.31}, {"member": "1/2 H added for each outermost cation", "note": "It has doubts on the k-mesh.", "r²SCAN+rVV10": -0.46, "PBEsol": -0.48, "LDA": -0.61, "RPBE": -0.2}, {"member": "1/2 N added for each outermost cation", "note": "It has doubts on the k-mesh.", "r²SCAN+rVV10": -2.23, "PBEsol": -2.1, "LDA": -2.45, "RPBE": -1.5}, {"member": "1/2 O added and 1/2 H added for each outermost cation", "r²SCAN+rVV10": -4.65, "PBEsol": -4.36, "LDA": -4.93, "RPBE": -3.64}, {"member": "1/2 O removed and 1/2 F added for each outermost cation", "r²SCAN+rVV10": 0.43, "PBEsol": 0.63, "LDA": 0.71, "RPBE": 0.37}, {"member": "1/2 O removed and 1/2 N added for each outermost cation", "note": "The film is reconstructed at the face that the polarisation points towards, which can move a barrier by several tenths of an eV. It has doubts on the k-mesh.", "r²SCAN+rVV10": 1.98, "PBEsol": 1.82, "LDA": 1.94, "RPBE": 1.86}], "agreement": {"margin": 0.05, "all methods": {"on_each_member's_sign": {"agree": 6, "disagree": 0}, "on_each_pair's_order": {"agree": 15, "disagree": 0}}, "PBEsol against r²SCAN+rVV10": {"on_each_member's_sign": {"agree": 6, "disagree": 0}, "on_each_pair's_order": {"agree": 15, "disagree": 0}, "mean_difference": 0.153, "mean_absolute_difference_as_percent_of_the_mean_size": 9.3, "mean_absolute_difference_in_changes_between_members_as_percent_of_their_mean_size": 8.7}, "LDA against r²SCAN+rVV10": {"on_each_member's_sign": {"agree": 6, "disagree": 0}, "on_each_pair's_order": {"agree": 15, "disagree": 0}, "mean_difference": -0.05, "mean_absolute_difference_as_percent_of_the_mean_size": 7.8, "mean_absolute_difference_in_changes_between_members_as_percent_of_their_mean_size": 8.0}, "RPBE against r²SCAN+rVV10": {"on_each_member's_sign": {"agree": 6, "disagree": 0}, "on_each_pair's_order": {"agree": 15, "disagree": 0}, "mean_difference": 0.432, "mean_absolute_difference_as_percent_of_the_mean_size": 21.3, "mean_absolute_difference_in_changes_between_members_as_percent_of_their_mean_size": 17.8}}}]}